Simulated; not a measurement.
{"formula": "LaY2As3", "space_group": "P-3m1", "property": "electric field gradients and quadrupole couplings", "method": {"name": "r²SCAN+rVV10", "program": "dft", "known_error": "In our tests on 74 crystals, 83 quadrupole couplings of various elements lay typically 10% from the measured ones, and within 25% four times in five, though small ones can be far off."}, "notes": ["The gradients are for atoms at rest. Vzz is the tensor's principal value of largest size. A coupling is the size of eQVzz/h, for the isotope's tabulated quadrupole moment Q (Stone, IAEA, INDC(NDS)-0833, 2021). A site's number counts its element's sites in the structure's order."], "caution": "Some of these results are doubtful; see the notes after them.", "structure": {"cell": {"a": 4.193, "c": 10.272}, "sites": [["La", "1a", 0, 0, 0], ["Y", "2d", "1/3", "2/3", 0.3397], ["As", "1b", 0, 0, 0.5], ["As", "2d", "1/3", "2/3", 0.8212]], "relaxed_in": "r²SCAN+rVV10", "starting_structure": "a calculated one from the Open Quantum Materials Database"}, "values": {"sites": {"La": {"Vzz_1e21_V_per_m2": -0.44, "asymmetry": 0.0, "isotope": "139La", "quadrupole_coupling_size_MHz": 2.17, "highest_NQR_line_MHz": 0.465}, "Y": {"Vzz_1e21_V_per_m2": 0.06, "asymmetry": 0.0}, "As1": {"Vzz_1e21_V_per_m2": -0.25, "asymmetry": 0.0, "Vzz_axis": "along c", "isotope": "75As", "quadrupole_coupling_size_MHz": 1.87, "highest_NQR_line_MHz": 0.934}, "As2": {"Vzz_1e21_V_per_m2": 0.07, "asymmetry": 0.0, "Vzz_axis": "along c", "isotope": "75As", "quadrupole_coupling_size_MHz": 0.559, "highest_NQR_line_MHz": 0.28}}}, "ground_state": {"method": "r²SCAN+rVV10", "program": "dft", "energy_above_hull_meV_per_atom": 13, "magnetic_order": "none"}, "notes_on_the_results": {"notes": ["By Löwdin's projections, As1's p orbital along the axis of Vzz holds 1.36 electrons, and the two across it 1.37 each on average; As2's p orbital along the axis of Vzz holds 1.34 electrons, and the two across it 1.34 each on average. These counts move charge from anions to cations, so they compare only between sites with like neighbours, and to about 0.03 electron. In our tests an imbalance of under 0.2 electron followed the gradient poorly.", "At La and Y, a coarser mesh of k-points may change the gradient by up to a quarter, or by 0.04 × 10²¹ V/m² where it is small."]}, "run_times": {"this_property": ["r²SCAN+rVV10 single point with electric field gradients, 2 runs (6 atoms): 8 s (1,125 k-points) and 11 s (3,087 k-points) on 16 vCPUs (AMD EPYC).", "r²SCAN+rVV10 single point (6 atoms, 576 k-points): 18 s on 4 vCPUs (AMD EPYC).", "Together these used 6.3 vCPU-minutes."]}}